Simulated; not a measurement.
{"formula": "W2AlSi3", "space_group": "P4mm", "property": "relaxed structure and formation energy", "method": {"name": "r²SCAN", "program": "our DFT code", "known_error": "On alloys and other crystals with few anions or none in our tests, it missed measured formation enthalpies by 0.05 eV per atom and volumes by 1.5% on average. Its competing phases and elements may have used any of our builds. Put on one zero, their energies agreed within 0.13 meV per atom in nine of ten, but about one magnetic run in fifty ended in another state."}, "notes": ["A learned potential took the relaxation's first steps, and DFT finished it. No distortion of lower symmetry was looked for, except any that an order of spins or orbitals brings, so the crystal may be unstable against one.", "The values with spin–orbit coupling rest on a further run, with no atom moved. All the others leave it out. In our tests on six compounds, our DFT code and VASP differed by 0.01 eV per atom on average in the coupling's effect on the formation energy.", "The hull is built from a list of measured and predicted phases of these elements, in the same method. Most of those were relaxed by a learned potential and then loosely by DFT, which in a few left the potential's cell as it was.", "In our tests the cohesive energies of 22 transition metals missed by 0.4 eV per atom on average, and a compound carries its elements' errors in proportion.", "The states at the Fermi level are averaged over about 0.1 eV.", "A label such as W1 counts that element's sites, in the structure's order.", "The formation energy is relative to bcc W, fcc Al and diamond Si.", "Our list of phases has no other structure of this formula, so none was compared.", "The relaxed crystal is itself among the listed phases, one from the Materials Project."], "structure": {"cell": {"a": 3.212, "c": 8.036}, "sites": [["W", "1a", 0, 0, 0], ["W", "1b", 0.5, 0.5, 0.4832], ["Al", "1a", 0, 0, 0.6631], ["Si", "1a", 0, 0, 0.3307], ["Si", "1b", 0.5, 0.5, 0.1618], ["Si", "1b", 0.5, 0.5, 0.832]], "relaxed_in": "r²SCAN", "before_relaxation": {"source": "a calculated one from the Materials Project", "space_group": "P4mm", "cell": {"a": 3.214, "c": 8.033}, "sites": [["W", "1a", 0, 0, 0], ["W", "1b", 0.5, 0.5, 0.4833], ["Al", "1a", 0, 0, 0.6634], ["Si", "1a", 0, 0, 0.3311], ["Si", "1b", 0.5, 0.5, 0.1619], ["Si", "1b", 0.5, 0.5, 0.832]]}}, "values": {"formation_energy_eV_per_atom": -0.272, "energy_above_hull_meV_per_atom": 11, "cohesive_energy_eV_per_atom": 5.86, "band_gap_eV": 0.0, "states_at_fermi_level_per_eV_per_atom": 0.32, "unenhanced_sommerfeld_coefficient_mJ_per_K2_per_mol_of_atoms": 0.76, "density_g_per_cm3": 9.59, "volume_Å3_per_atom": 13.82, "magnetic_order": "none", "formation_energy_with_spin_orbit_eV_per_atom": -0.253, "band_gap_with_spin_orbit_eV": 0.0, "states_at_fermi_level_with_spin_orbit_per_eV_per_atom": 0.32, "dimensions_of_bonding": 3, "is_polar": true, "nearest_neighbours_Å": {"W–Si": 2.58, "Al–Si": 2.65}, "neighbours": {"W1": "9 Si (4 at 2.62, 4 at 2.64 and 1 at 2.66 Å), 1 Al at 2.71 Å and 4 W at 3.21 Å", "W2": "6 Si (5 at 2.58 and 1 at 2.80 Å), 4 Al at 2.69 Å and 4 W at 3.21 Å", "Al": "5 Si (4 at 2.65 and 1 at 2.67 Å) and 5 W (4 at 2.69 and 1 at 2.71 Å)", "Si1": "5 W (4 at 2.58 and 1 at 2.66 Å), 4 Si at 2.65 Å and 1 Al at 2.67 Å", "Si2": "5 W (1 at 2.58 and 4 at 2.62 Å) and 5 Si at 2.65 Å", "Si3": "5 W (4 at 2.64 and 1 at 2.80 Å), 4 Al at 2.65 Å and 1 Si at 2.65 Å"}, "shortest_distances_of_other_pairs_Å": {"Al–Al": 3.21}, "lowest_mixture_of_other_formulas": [{"formula": "W3Al2Si4", "space_group": "C2", "share_of_atoms": 0.75, "formation_energy_eV_per_atom": -0.273, "structure_is_by_analogy": true}, {"formula": "WSi2", "space_group": "I4/mmm", "share_of_atoms": 0.25, "formation_energy_eV_per_atom": -0.312, "structure_is_from": "the Materials Project"}], "energy_above_that_mixture_meV_per_atom": 11}, "notes_on_the_results": {"notes": ["No lower state came from starting with parallel spins. The first, coarse run had moments, which died in the relaxation."]}, "run_times": {"relaxation_and_ground_state": ["The learned potential PET-MAD, first guess at the structure, which DFT may not use (6 atoms): 12 s on 4 vCPUs (AMD EPYC).", "Our DFT code, r²SCAN single point, 5 runs (6 atoms): from 3 s (384 k-points, light settings) to 11 s (1,014 k-points) on 4 vCPUs, summing to 36 s.", "Our DFT code, r²SCAN relaxation, 3 runs (6 atoms): from 11 s (432 k-points, spin-polarised, 5 steps) to 21 s (1,014 k-points, 4 steps) on 4 vCPUs (Intel Xeon), summing to 46 s.", "Our DFT code, r²SCAN single point with band energies (6 atoms, 576 k-points, bands at 234 k-points): 15 s on 4 vCPUs (AMD EPYC 9R45).", "Our DFT code, r²SCAN single point with density of states (6 atoms, 324 k-points, 2,592-point k-mesh for the density of states): 13 s on 4 vCPUs (Intel Xeon Platinum 8124M).", "Our DFT code, r²SCAN+SOC single point with density of states (6 atoms, 324 k-points, 2,592-point k-mesh for the density of states): 46 s on 4 vCPUs (Intel Xeon 6975P-C).", "Together these used 11 vCPU-minutes."]}}